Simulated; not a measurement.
{"series": "Sn on Al's site in AlN, at each charge, as a scatterer of heat", "what_changes": "the charge", "about": "These values are gathered from the members' own records, and the series may have further members that aren't given here. A pair of members is compared in the methods that have both. The methods disagree on it if two put it in opposite orders, each by more than any stated margin, and it's otherwise too close to tell if one is within that margin. Signs are counted likewise. A percentage is null where the mean size is within the margin. Agreement between methods doesn't show that they're right.", "quantities": [{"quantity": "the thermal resistivity that 1e20 defects per cm³ add at 300 K, in m K/kW", "methods_and_checks": ["Each value is from VASP's force constants in that method, our T-matrix for one defect, and phono3py's Boltzmann equation, with our own sum over the three lowest branches. HSE06 and PBEsol take part of their force constants from r²SCAN, so the three aren't independent. Scattering by free carriers is left out, and for dopants that give them the measured added resistivity is typically four times r²SCAN's. For other impurities r²SCAN's is typically off by a factor of 1.6, either way. Both missed our pass mark of 1.5. Defects nearly always lower the conductivity, so the tally of signs says little here."], "members": [{"member": "a charge of +1", "r²SCAN": 4.6, "HSE06": 4.62, "PBEsol": 4.97}, {"member": "a charge of −1", "r²SCAN": 7.91, "HSE06": 7.86, "PBEsol": 8.48}], "agreement": {"all methods": {"on_each_member's_sign": {"agree": 2, "disagree": 0}, "on_each_pair's_order": {"agree": 1, "disagree": 0}}, "HSE06 against r²SCAN": {"on_each_member's_sign": {"agree": 2, "disagree": 0}, "on_each_pair's_order": {"agree": 1, "disagree": 0}, "mean_difference": -0.015, "mean_absolute_difference_as_percent_of_the_mean_size": 0.6, "mean_absolute_difference_in_changes_between_members_as_percent_of_their_mean_size": 2.1}, "PBEsol against r²SCAN": {"on_each_member's_sign": {"agree": 2, "disagree": 0}, "on_each_pair's_order": {"agree": 1, "disagree": 0}, "mean_difference": 0.47, "mean_absolute_difference_as_percent_of_the_mean_size": 7.5, "mean_absolute_difference_in_changes_between_members_as_percent_of_their_mean_size": 6.0}}}, {"quantity": "the fall in the conductivity, as a mean over directions, at 300 K with 1e20 defects per cm³, in per cent", "methods_and_checks": ["Each value is from VASP's force constants in that method, our T-matrix for one defect, and phono3py's Boltzmann equation, with our own sum over the three lowest branches. HSE06 and PBEsol take part of their force constants from r²SCAN, so the three aren't independent. Scattering by free carriers is left out, and for dopants that give them the measured added resistivity is typically four times r²SCAN's. For other impurities r²SCAN's is typically off by a factor of 1.6, either way. Both missed our pass mark of 1.5. Defects nearly always lower the conductivity, so the tally of signs says little here."], "members": [{"member": "a charge of +1", "r²SCAN": 61.0, "HSE06": 60.7, "PBEsol": 60.5}, {"member": "a charge of −1", "r²SCAN": 72.8, "HSE06": 72.4, "PBEsol": 72.3}], "agreement": {"margin": 1.0, "all methods": {"on_each_member's_sign": {"agree": 2, "disagree": 0}, "on_each_pair's_order": {"agree": 1, "disagree": 0}}, "HSE06 against r²SCAN": {"on_each_member's_sign": {"agree": 2, "disagree": 0}, "on_each_pair's_order": {"agree": 1, "disagree": 0}, "mean_difference": -0.35, "mean_absolute_difference_as_percent_of_the_mean_size": 0.5, "mean_absolute_difference_in_changes_between_members_as_percent_of_their_mean_size": 0.8}, "PBEsol against r²SCAN": {"on_each_member's_sign": {"agree": 2, "disagree": 0}, "on_each_pair's_order": {"agree": 1, "disagree": 0}, "mean_difference": -0.5, "mean_absolute_difference_as_percent_of_the_mean_size": 0.7, "mean_absolute_difference_in_changes_between_members_as_percent_of_their_mean_size": 0.0}}}, {"quantity": "the guest's mean stiffness against being moved alone, as a change in per cent from that of the atom that it replaces", "methods_and_checks": ["Each value is from VASP's force constants in that method, our T-matrix for one defect, and phono3py's Boltzmann equation, with our own sum over the three lowest branches. HSE06 and PBEsol take part of their force constants from r²SCAN, so the three aren't independent. Scattering by free carriers is left out, and for dopants that give them the measured added resistivity is typically four times r²SCAN's. For other impurities r²SCAN's is typically off by a factor of 1.6, either way. Both missed our pass mark of 1.5."], "members": [{"member": "a charge of +1", "r²SCAN": 25.0, "HSE06": 27.0, "PBEsol": 23.0}, {"member": "a charge of −1", "r²SCAN": -32.0, "HSE06": -29.0, "PBEsol": -33.0}], "agreement": {"margin": 2.0, "all methods": {"on_each_member's_sign": {"agree": 2, "disagree": 0}, "on_each_pair's_order": {"agree": 1, "disagree": 0}}, "HSE06 against r²SCAN": {"on_each_member's_sign": {"agree": 2, "disagree": 0}, "on_each_pair's_order": {"agree": 1, "disagree": 0}, "mean_difference": 2.5, "mean_absolute_difference_as_percent_of_the_mean_size": 8.8, "mean_absolute_difference_in_changes_between_members_as_percent_of_their_mean_size": 1.8}, "PBEsol against r²SCAN": {"on_each_member's_sign": {"agree": 2, "disagree": 0}, "on_each_pair's_order": {"agree": 1, "disagree": 0}, "mean_difference": -1.5, "mean_absolute_difference_as_percent_of_the_mean_size": 5.3, "mean_absolute_difference_in_changes_between_members_as_percent_of_their_mean_size": 1.8}}}]}